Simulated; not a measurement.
{"formula": "TiRhSi", "space_group": "P-62m", "property": "plasma frequency and Fermi velocity", "method": {"name": "r²SCAN", "program": "The DFT code and BoltzTraP2 26.3.1", "known_error": "In our tests on 28 metals, its plasma frequencies missed the measured ones by 13% in the median and were mostly too high, most of all in the magnets Fe and FeSn, at 1.7 and 2.6 times the measured."}, "notes": ["BoltzTraP2 interpolated the bands from 144 irreducible k-points. The sums over the Fermi surface are at 300 K, without spin–orbit coupling. The plasma frequency is Drude's, unscreened. All electrons are taken to have one mean free path λ, which isn't calculated. Correlations that make electrons heavier are left out."], "caution": "The crystal's structure or ground state is in some doubt; see the notes after the results.", "values": {"plasma_frequency_eV": 2.43, "rms_fermi_velocity_1e5_m_per_s": 2.06, "resistivity_times_mean_free_path_1e-16_ohm_m2": 18.7, "lowest_plasma_frequency_eV": 1.85, "highest_plasma_frequency_eV": 3.31, "resistivity_times_mean_free_path_along_best_axis_1e-16_ohm_m2": 11.2, "resistivity_times_mean_free_path_along_worst_axis_1e-16_ohm_m2": 28.0}, "structure": {"cell": {"a": 6.277, "c": 3.773}, "sites": [["Ti", "3f", 0.4284, 0, 0], ["Rh", "3g", 0.748, 0, 0.5], ["Si", "1a", 0, 0, 0], ["Si", "2d", "1/3", "2/3", 0.5]], "relaxed_in": "r²SCAN", "starting_structure": "a calculated one from the Alexandria database"}, "ground_state": {"method": "r²SCAN", "program": "dft", "energy_above_hull_meV_per_atom": 22, "magnetic_order": "none"}, "notes_on_the_results": {"notes": ["The plasma frequency is 1.85 eV in the ab plane and 3.31 along c, with a root mean square of 2.43. On their own k-mesh, these sums have 0.76 states per eV and atom at the Fermi level.", "The resistivity times λ is 28.0 × 10⁻¹⁶ Ω m² in the ab plane and 11.2 along c, with a harmonic mean of 18.7.", "The remaining notes are on the crystal's structure and ground state.", "The crystal lies 22 meV per atom above another structure of this formula, one from the Materials Project in space group Pnma."]}, "run_times": {"this_property": ["r²SCAN single point with band energies, 2 runs (9 atoms, 539 k-points): 24 s (bands at 70 k-points) and 29 s (bands at 144 k-points) on 4 vCPUs (Intel Xeon).", "r²SCAN single point with band energies (9 atoms, 539 k-points, bands at 320 k-points): 15 s on 16 vCPUs (AMD EPYC).", "BoltzTraP2, band interpolation and Boltzmann transport, 2 runs (9 atoms, 6 bands): 4 s (70 irreducible k-points) and 6 s (144 irreducible k-points) on 4 vCPUs (Intel Xeon).", "Together these used 8.2 vCPU-minutes."]}}